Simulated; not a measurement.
{"formula": "SbP", "space_group": "C2/m", "property": "relaxed structure and formation energy", "method": {"name": "r²SCAN+rVV10", "program": "dft", "known_error": "On layered crystals in our tests, it missed measured formation enthalpies by 0.08 eV per atom and volumes by 1.9% on average. Its competing phases and elements may have used any of our builds. Put on one zero, their energies agreed within 0.13 meV per atom in nine of ten, but about one magnetic run in fifty ended in another state."}, "notes": ["A learned potential took the relaxation's first steps, and DFT finished it. No distortion of lower symmetry was looked for, except any that an order of spins or orbitals brings, so the crystal may be unstable against one.", "The values with spin–orbit coupling rest on a further run, with no atom moved. All the others leave it out.", "The hull is built from a list of measured and predicted phases of these elements, in the same method. Most of those were relaxed by a learned potential and then loosely by DFT, which in a few left the potential's cell as it was.", "The states at the Fermi level are averaged over about 0.1 eV."], "structure": {"cell": {"a": 11.768, "b": 3.194, "c": 5.713, "beta": 106.49}, "sites": [["Sb", "4i", 0.0712, 0, 0.2507], ["P", "4i", 0.2695, 0, 0.1381]], "relaxed_in": "r²SCAN+rVV10", "before_relaxation": {"source": "a calculated one from the Alexandria database", "space_group": "C2/m", "cell": {"a": 11.906, "b": 3.223, "c": 5.684, "beta": 104.28}, "sites": [["Sb", "4i", 0.0673, 0, 0.2511], ["P", "4i", 0.2678, 0, 0.1374]]}}, "values": {"formation_energy_eV_per_atom": 0.073, "energy_above_hull_meV_per_atom": 73, "cohesive_energy_eV_per_atom": 3.1, "band_gap_eV": 0.0, "states_at_fermi_level_per_eV_per_atom": 0.16, "unenhanced_sommerfeld_coefficient_mJ_per_K2_per_mol_of_atoms": 0.38, "density_g_per_cm3": 4.93, "volume_Å3_per_atom": 25.74, "magnetic_order": "none", "formation_energy_with_spin_orbit_eV_per_atom": 0.075, "band_gap_with_spin_orbit_eV": 0.0, "states_at_fermi_level_with_spin_orbit_per_eV_per_atom": 0.16, "dimensions_of_bonding": 2, "is_polar": false, "nearest_neighbours_Å": {"P–P": 2.2, "Sb–P": 2.59}, "neighbours": {"Sb": "1 P at 2.59 Å and 3 Sb (1 at 2.88 and 2 at 3.19 Å) [2 more P at 3.66 Å]", "P": "2 P at 2.20 Å (93° apart) and 1 Sb at 2.59 Å"}, "lowest_mixture_of_other_formulas": [{"formula": "P", "share_of_atoms": 0.5}, {"formula": "Sb", "share_of_atoms": 0.5}], "energy_above_that_mixture_meV_per_atom": 73}, "notes_on_the_results": {"notes": ["The strongest bonds, judged by their lengths, form layers, and the shortest contact between those is Sb–Sb at 3.69 Å.", "The formation energy is relative to rhombohedral Sb and black P (measured enthalpies usually start from red P or else from white P, which lies higher).", "Another structure of this formula, one built by analogy with a form of SbAs, in space group R3m, lies 8 meV per atom above the crystal.", "No moments survive from a start with parallel spins."]}, "run_times": {"relaxation_and_ground_state": ["The learned potential PET-MAD, first guess at the structure, which DFT may not use (4 atoms): 20 s on 4 vCPUs (AMD EPYC).", "r²SCAN+rVV10 single point, 3 runs (4 atoms): from 7 s (96 k-points, spin-polarised) to 13 s (360 k-points, spin-polarised, light settings) on 4 vCPUs (Intel Xeon), summing to 29 s.", "r²SCAN+rVV10 relaxation, 2 runs (4 atoms, 10 steps): 10 s (392 k-points) and 36 s (2,304 k-points) on 16 vCPUs (AMD EPYC).", "r²SCAN+rVV10 single point with band energies (4 atoms, 432 k-points, bands at 594 k-points): 7 s on 16 vCPUs (AMD EPYC).", "r²SCAN+rVV10 single point with density of states (4 atoms, 1,470 k-points): 25 s on 16 vCPUs (Intel Xeon).", "r²SCAN+rVV10+SOC single point with density of states (4 atoms, 1,470 k-points): 20 s on 16 vCPUs (AMD EPYC).", "Together these used 29 vCPU-minutes."]}}